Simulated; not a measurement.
{"formula": "Mg2Cd3TeS4", "space_group": "I-4m2", "property": "point defect", "of": {"defect": "F on S's site", "site": ["S", "4f", 0, 0.5, 0.6375]}, "method": {"name": "r²SCAN+rVV10 supercell at one k-point, searched from several starting structures in PBEsol, corrected for its size, and set against HSE06's band edges", "program": "VASP 6.6.1, with our DFT code for the band edges and the permittivity, and pydefect 0.10.1 for the correction"}, "notes": ["Charges from +1 to −1 were calculated, in a supercell of 90 atoms whose images lie 12.6 Å apart. There, at one mean-value k-point, away from Γ, VASP relaxed 13 defect structures with PBEsol, and then, with r²SCAN+rVV10, the best at each charge that the defect held. A relaxation stops, often at its first step in the second functional, once it is predicted to gain under 4 meV more in the first or 8 meV in the second, and that gain is counted. One that runs out of steps may have up to 50 meV left. The size correction (after Kumagai and Oba) uses a static permittivity of 8.2 to 8.3 by axis. Of two sites it is on the one that is lowest at a charge of +1, by 0.24 eV in PBEsol. Its other charges were started only there, and on another site its levels may differ.", "Only the nearest neighbours are listed, so longer bonds may be left out.", "The remaining notes are on the crystal's structure and ground state.", "The gap in r²SCAN+rVV10 is typically 20 to 30% too narrow, by our tests."], "caution": "Some of these results are doubtful; see the notes after them.", "values": {"host_band_gap_eV": 1.77, "stable_charges": [1, -1], "transition_levels": [{"charges": "+1/-1", "above_valence_band_eV": 1.25, "below_conduction_band_eV": 0.52}], "formation_energy_with_fermi_level_at_valence_band_top_eV": {"+1": 0.59, "0": 2.25, "-1": 3.08}, "formation_energy_with_fermi_level_in_mid_gap_eV": 1.47, "growth_for_these_energies": {"favours_the_defect": "most", "chemical_potentials_from_elements_at_0_K_eV": {"F": -4.89, "S": -1.57}, "in_equilibrium_with": ["the phases into which the crystal would decompose, in its place", "elemental Cd", "solid CdS from the Materials Project", "solid MgS from the Materials Project", "solid MgF₂ from the Materials Project"]}, "capture_of_a_carrier": {"charge_before": 0, "captures": "electron", "zero_phonon_line_eV": 0.95, "relaxation_energy_eV": 0.98, "mean_phonon_energy_meV": 10, "huang_rhys_factor": 100.1, "classical_barrier_to_nonradiative_capture_eV": 0.0, "emission_peak_if_radiative_eV": null, "emission_width_at_300_K_eV": null}}, "structure": {"cell": {"a": 4.211, "c": 28.906}, "sites": [["Mg", "4e", 0, 0, 0.4066], ["Cd", "2a", 0, 0, 0], ["Cd", "4e", 0, 0, 0.1875], ["Te", "2c", 0, 0.5, 0.25], ["S", "4f", 0, 0.5, 0.0495], ["S", "4f", 0, 0.5, 0.6375]], "relaxed_in": "r²SCAN+rVV10", "starting_structure": "a calculated one, made by putting other elements into a structure from the Materials Project or the Crystallography Open Database and relaxing it with the learned potential PET-OMat"}, "ground_state": {"method": "r²SCAN+rVV10", "program": "our DFT code", "energy_above_hull_meV_per_atom": 51, "magnetic_order": "none"}, "notes_on_the_results": {"notes": ["Aligned by the mean electrostatic potential, HSE06's valence-band top lies 0.26 eV below r²SCAN+rVV10's, and its conduction-band bottom 0.18 eV above r²SCAN+rVV10's, whose gap is 1.33 eV with the supercell's settings. These values leave out spin–orbit coupling, which narrows the ground state's gap by 0.09 eV. Unless it is said below, a deep level stays put while those edges move, so its depth changes by that edge's shift.", "The level (+1/−1) takes more than one electron at once (negative U), and there the charge 0 lies 0.42 eV higher.", "At a charge of +1, it has 2 Mg at 1.94 Å, where S had 2 Mg at 2.46 Å and 2 Cd at 2.55 Å (of which 2 Cd are now 3.88 Å away), and lies 0.8 Å off the site, and 2 Cd atoms have moved 0.8 to 0.9 Å away from the defect's site. At a charge of −1, it has 2 Mg at 1.92 Å, where S had 2 Mg at 2.46 Å and 2 Cd at 2.55 Å (of which 2 Cd are now 3.21 to 3.25 Å away), and lies 1.6 Å off the site.", "These energies put the crystal 51 meV per atom above its competing phases of other formulas, so it is taken as level with them, which narrows the chemical potentials' range or fixes them.", "At a charge of 0 the defect can capture an electron from the conduction-band bottom, which frees 0.95 eV. The atoms then move, by 10.1 amu^½ Å in mass-weighted distance, and give 0.98 eV to phonons, which is more than that, so it gives off no light. Of that relaxation, 0.07 eV is the correction for the cell's size, mostly for the ions' polarisation beyond it. The motion and its forces are only those within the cell. By the forces that set off that motion, the phonons' mean energy is 10 meV, and so the Huang–Rhys factor is 100. The two states' parabolas cross 0.00 eV up, which is the classical barrier to capture without light. Any error in HSE06's gap passes into these energies. This capture is at the level (0/−1), 0.82 eV above the valence-band top and 0.95 eV below the conduction-band bottom. That isn't among the levels above, since the state at a charge of 0 misses being stable by 0.42 eV where it comes nearest. In that state, with one unpaired electron and 37% of the atoms' spin on two Cd, it has 2 Mg at 1.94 Å, where S had 2 Mg at 2.46 Å and 2 Cd at 2.55 Å (of which 2 Cd are now 2.96 to 3.07 Å away), and lies 0.8 Å off the site. Stiff modes rule the phonons' mean energy, so the Huang–Rhys factor is a lower bound. In our tests in GaN, this method's emission peaks were 0.15 to 0.9 eV too low.", "F₂ is taken as no richer than at 1000 K and 1 bar, and all else is at 0 K. No growth is in equilibrium with so unstable a crystal. Its own atoms' chemical potentials are on average 0.05 eV higher than those that are used, and one element's may be many times that, which would shift the formation energies, but not the levels."], "on_the_method": {"known_error": "Twenty donors' levels were 0.15 eV from measured ones on average, but the seven deeper than 0.1 eV were 0.4 off and the worst 1.4; formation energies were 0.5 eV off for Schottky and Frenkel pairs, nearly all in halides, and a like calculation of neutral oxygen vacancies was 0.8 eV off."}}, "run_times": {"this_property": ["Our DFT code, r²SCAN single point, 2 runs (10 atoms): 8 s (49 k-points) and 33 s (243 k-points) on 4 vCPUs (Intel Xeon).", "Our DFT code, r²SCAN single point with band energies, 2 runs (10 atoms, 49 k-points): 5 s (bands at 8 k-points) and 15 s (bands at 34 k-points) on 4 vCPUs (AMD EPYC).", "Our DFT code, HSE06 single point with band energies (10 atoms, 81 k-points, bands at 1 k-point): 97 s on 16 vCPUs (AMD EPYC).", "Our DFT code, r²SCAN single point with band energies (10 atoms, 81 k-points, bands at 4 k-points): 11 s on 4 vCPUs (AMD EPYC).", "Our DFT code, r²SCAN DFPT Γ-point phonons, permittivity and Born charges with their ground state (10 atoms, 81 k-points, 200-point k-mesh for the density and further k-points of its own for the field's response): 67 s on 16 vCPUs (AMD EPYC).", "pydefect, finite-size charge corrections, 14 runs: 2 to 4 s each on 4 vCPUs (AMD EPYC), summing to 38 s.", "Its runs, timed or not, include those on the perfect crystal, and any on an element, but not those behind its hull of competing phases."]}}